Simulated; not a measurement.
{"formula": "NiRh2Sn4", "space_group": "R-3m", "property": "optical response and colour of a metal", "method": {"name": "r²SCAN", "program": "dft", "known_error": "In our tests on 21 metals, its reflectance near 633 nm missed the measured one by 4 percentage points in the median, but by 19 to 28 in copper, TiN and AuAl₂, and in an earlier test by 38 in VN."}, "notes": ["The spectrum is that of independent particles, without local fields or spin–orbit coupling. The free electrons' damping isn't calculated, but taken as 0.1 eV. The transitions between bands are smeared by 0.1 eV, and their lifetimes, which would smooth peaks and dips, are left out.", "A reflectance is a flat surface's at normal incidence, and the colour is that of its mirror reflection in daylight. They and ε are means over polarisations. The film is free-standing and has that mean ε, and the sunlight is AM1.5G. The sphere is far smaller than the wavelength, and a value for a range is a mean over photon energy.", "The lowest plasmon is taken as the first energy at which ε₁ rises through zero with an ε₂ under 2, or under 5 if that zero is sharp. The strongest peak of energy loss can lie far higher. Over 8 eV ε₁ often grazes zero, so the plasmon can be many eV wide, and another zero could have counted. Its energy hasn't been tested against measurement."], "structure": {"cell": {"a": 4.119, "c": 27.878}, "sites": [["Ni", "3a", 0, 0, 0], ["Rh", "6c", 0, 0, 0.0942], ["Sn", "6c", 0, 0, 0.1995], ["Sn", "6c", 0, 0, 0.3767]], "relaxed_in": "r²SCAN", "starting_structure": "a calculated one from the Alexandria database"}, "values": {"unscreened_plasma_energy_of_free_electrons_eV": 5.37, "least_unscreened_plasma_energy_over_polarisations_eV": 3.4, "polarisation_of_plasmon_and_onset": "across c", "lowest_plasmon_eV": 15.0, "interband_onset_eV": null, "reflectance_percent": {"450 nm": 52, "550 nm": 51, "633 nm": 50, "650 nm": 50}, "permittivity_at_633_nm": {"ε1": 0.73, "ε2": 15}, "interband_ε2": {"0.5 eV": 56, "0.75 eV": 55, "1 eV": 29, "1.25 eV": 17, "1.5 eV": 16, "2 eV": 15, "3 eV": 15, "5 eV": 9.2}, "colour_CIELAB": {"L*": 76, "a*": 0, "b*": -1, "C*": 1}, "sunlight_absorbed_by_an_opaque_piece_percent": 40, "daylight_through_a_10_nm_film_percent": 27, "width_of_hyperbolic_range_eV": 0.0, "absorption_of_a_small_sphere_in_water_um2_per_um3": {"400 to 700 nm": 14, "700 to 1350 nm": 6.5}, "mean_interband_ε2_from_800_to_2500_nm": 34}, "ground_state": {"method": "r²SCAN", "program": "dft", "energy_above_hull_meV_per_atom": 59, "magnetic_order": "none"}, "notes_on_the_results": {"notes": ["The free electrons' plasma energy is 5.37 eV (6.1 across c and 3.4 along c). The plasmon is given for light polarised across c, where the crystal conducts best. With the transitions between bands, the lowest plasmon lies at 15.00 eV, where that polarisation's ε₁ rises through zero and ε₂, with the free electrons' part, is 0.86.", "Up to 8 eV, the mean ε₂ of the transitions between bands has a local peak of 59 at 0.6 eV. For light polarised across c, the ε₂ of the transitions between bands is already over 1 at 0.3 eV, the lowest energy that is looked at, so no onset is given. A clear window, in which it stays under 1 just above the plasmon, is looked for only where the plasmon lies under 5 eV.", "At 633 nm, by axis, ε is −3.0 + 17i across c and 8.1 + 12i along c. Depending on the polarisation, it reflects 55% across c and 39% along c, a contrast of 16 points.", "The absorption of a small sphere of it in water has no strong, clear peak between 0.5 and 5 eV, but rises to 59 μm² per μm³ by 5 eV. The sphere's plasmon needs ε₁ near −3.5 and a small ε₂.", "From 1.34 eV to 4.02 eV, ε₁ is negative for one polarisation and positive for another, and that is the widest of several such stretches. But to count as hyperbolic it has to be larger in size than ε₂ in both, and no such range is 0.05 eV wide. Within that stretch it comes nearest at 1.69 eV, where ε is −6.9 + 17i across c and 4.5 + 11i along c."]}, "run_times": {"this_property": ["r²SCAN single point with independent-particle optics (7 atoms, 512 k-points, 111 bands, k·p interpolation between the k-points): 75 s on 4 vCPUs (AMD EPYC)."]}}